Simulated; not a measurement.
{"material": "amorphous SiO₂/largely crystalline HfO₂ with an oxide layer of Pa", "family": "dipole layers between amorphous silica and largely crystalline hafnia", "design": {"dopant": "Pa", "codopant": null, "share": 50}, "added_cations_1e14_per_cm2": {"Pa": 7.26}, "method": "Learned potentials made this structure. NEP89 quenched the two films, and PET-MAD relaxed them, and then, with every mass set to 25 u, melted the middle of the stack at 5000 K, held it at 3200 K for 4.5 ps, cooled it to 1400 K in 9 ps and then to 100 K, and relaxed it. r²SCAN at 500 eV (PAW, Γ point, dipole correction) then relaxed it for up to 12 steps, towards 0.12 eV/Å. Atoms tagged 0 stayed where the potentials put them, and those tagged 2 moved as one body. The undoped stacks' and crystalline oxides' values were calculated beforehand in the DFT code, with the same PAW files. A threshold shift is the vacuum step of a blank, which is the same stack with a layer of HfO₂, less this stack's.", "check_against_measurements": "This method missed its check: for six elements, differences between mean shifts were 0.32 V off, where 0.25 was allowed and predicting no change gives 0.44. That supports a large change's direction, and not its size. The other quantities are unchecked. No measured shift was compared for Pa.", "limits": "There is no silicon channel, gate metal or fixed charge, and the layer was put at the interface by hand. The potentials have no explicit long-range electrostatics. PET-MAD's energies favour large dipoles more than r²SCAN's do, so it probably exaggerates differences between layers. The slab's free faces can set its gap. The melt's height is fixed by an assumed volume for each oxide, which the added thickness mostly repeats.", "note": "This is one small glass. Its step scatters from glass to glass by 0.6 to 1.2 V, depending on the layer, so only the mean of many is a prediction. A state's shares are as the DFT code divides it among the atoms, and another division would give other shares.", "zero_of_the_shifts": "The blank only adds HfO₂ to HfO₂, which should shift nothing, yet its vacuum step lies 0.26 ± 0.05 V from that of the stack with no layer, for an unknown cause. So the zero of these shifts is unsure by about that much, and those from the blank were mostly more negative than the measured ones.", "threshold_shift_of_all_cells_V": {"mean": -0.263, "standard_error": 0.056, "cells": 127, "mean_from_the_stack_with_no_layer": 0.001}, "r2SCAN": {"vacuum_step_hafnia_less_silica_eV": -1.367, "slab_gap_eV": 3.043, "highest_filled_state_shares": {"O": 0.95, "Si": 0.0, "Hf": 0.04, "Pa": 0.01}, "lowest_empty_state_shares": {"O": 0.1, "Si": 0.0, "Hf": 0.0, "Pa": 0.89}, "threshold_shift_V": 0.593, "largest_force_left_eV_per_angstrom": 0.102, "dopants": {"Pa": {"effective_coordination_number": 5.37, "oxygen_bond_angstrom": 2.182, "share_of_its_oxygens_on_Si": 0.32, "share_of_its_oxygens_on_Hf": 0.56}}, "Si_O_Si_bridges": 42, "oxygens_on_one_Si": 12, "O_O_bonds": 0}, "structure_from_the_learned_potentials": {"cell_angstrom": [10.5, 10.5, 30.0], "elements": "O O O O O O Si O O O O Si O Si O O O O O O Si Si O O O Si O O Si Si O O Si O O O Si Si O O O Si O Si O Si O O O O O Si Si Si O O Si Si O Si O Si O Si O O O Si O O O Si O O O Hf O O O Hf Hf Hf O O O Hf Hf O O O O O O O O O O O Hf O O Hf O Hf O Hf O O Hf Hf O O Hf O O Hf Hf Hf O O O O O Hf Hf Hf O O O O O O Hf O O O Hf Hf O O Hf Hf O O O O O Pa O O O Pa O O O O Pa Pa O O O O O O Pa O Pa Pa Pa O O O", "tags": "1000110101101101010001000110101111010011010010111001100011011011001000101211222212112122121222211111122121122121211221122221211112122112111222121111111111111111111111111111", "positions_angstrom": [[3.1, 3.971, 17.582], [0.661, 9.747, 8.223], [6.392, 0.08, 5.958], [7.056, 6.276, 7.848], [9.389, 0.788, 11.621], [6.455, 4.405, 9.564], [3.548, 4.322, 8.47], [1.121, 0.963, 13.052], [1.014, 5.761, 5.6], [1.998, 7.959, 9.397], [8.823, 7.106, 12.46], [2.032, 4.522, 5.899], [7.544, 1.261, 17.24], [6.713, 9.505, 9.963], [0.21, 8.219, 6.105], [8.643, 2.183, 9.518], [8.786, 9.761, 6.948], [3.875, 5.313, 9.678], [6.623, 9.384, 8.372], [3.448, 2.837, 9.117], [7.683, 5.137, 8.779], [6.356, 6.947, 14.002], [4.848, 4.446, 7.501], [6.923, 8.059, 6.023], [3.56, 4.6, 5.247], [0.784, 6.779, 9.482], [5.066, 4.09, 11.688], [0.083, 6.417, 8.011], [1.798, 9.64, 9.368], [8.781, 2.547, 7.972], [5.27, 9.132, 10.574], [4.193, 3.123, 13.844], [3.736, 4.091, 12.642], [5.779, 4.008, 15.681], [0.452, 0.403, 5.845], [0.608, 2.503, 10.785], [10.4, 6.648, 6.401], [6.131, 1.59, 6.525], [8.466, 5.854, 10.019], [7.812, 8.447, 10.455], [1.228, 3.154, 5.45], [0.972, 4.008, 11.329], [7.602, 1.926, 7.085], [0.953, 1.858, 6.411], [0.986, 5.299, 10.266], [5.069, 4.354, 5.894], [10.255, 7.629, 10.378], [0.032, 0.669, 16.391], [7.515, 2.655, 11.919], [2.431, 1.623, 7.02], [10.278, 2.245, 7.465], [0.494, 1.029, 11.532], [8.138, 1.554, 10.922], [3.51, 1.493, 8.213], [5.62, 2.829, 5.574], [5.017, 1.381, 7.679], [5.074, 7.93, 11.614], [8.769, 7.228, 10.847], [8.871, 6.285, 5.915], [5.308, 5.108, 10.447], [1.202, 10.31, 10.718], [7.275, 6.494, 6.256], [2.494, 3.726, 11.747], [10.207, 4.032, 14.268], [2.263, 4.556, 7.511], [8.531, 4.134, 7.84], [7.018, 0.479, 10.5], [10.399, 9.663, 6.778], [6.222, 5.468, 5.501], [3.064, 0.186, 9.022], [2.408, 6.166, 15.512], [7.186, 9.444, 6.837], [7.598, 1.474, 21.103], [4.019, 10.292, 24.741], [8.356, 9.374, 16.97], [9.022, 8.399, 20.715], [9.256, 2.645, 22.739], [7.516, 7.852, 24.695], [7.521, 10.294, 24.743], [5.767, 3.893, 24.323], [5.764, 2.311, 20.542], [7.518, 1.234, 23.218], [0.224, 8.244, 16.146], [4.553, 6.165, 17.438], [4.017, 2.599, 24.69], [6.173, 7.248, 16.898], [4.022, 6.479, 23.217], [9.269, 0.115, 22.929], [6.086, 8.08, 12.894], [4.016, 5.042, 24.748], [5.343, 9.578, 17.089], [2.262, 2.639, 22.738], [0.522, 5.039, 24.753], [9.264, 7.893, 22.737], [5.771, 0.116, 22.926], [7.151, 3.524, 19.666], [0.505, 1.745, 21.106], [7.414, 7.515, 15.119], [9.218, 2.552, 20.418], [0.613, 9.089, 20.135], [4.252, 3.63, 20.179], [5.771, 9.144, 24.315], [5.764, 2.642, 22.735], [3.744, 5.319, 19.187], [7.517, 5.044, 24.753], [7.617, 5.444, 19.358], [2.041, 9.424, 17.585], [0.512, 2.597, 24.693], [9.266, 3.894, 24.327], [2.399, 2.5, 20.644], [5.77, 5.363, 22.933], [2.353, 1.478, 18.884], [7.518, 6.482, 23.223], [3.852, 6.66, 21.097], [9.401, 4.556, 20.168], [2.272, 9.141, 24.316], [0.522, 6.476, 23.22], [7.101, 10.126, 18.544], [3.989, 8.988, 19.888], [2.278, 7.888, 22.731], [7.511, 2.6, 24.696], [4.026, 7.85, 24.689], [9.27, 5.366, 22.941], [2.274, 8.026, 20.599], [4.018, 1.23, 23.215], [0.414, 5.666, 19.379], [0.585, 6.718, 21.167], [3.992, 1.322, 21.172], [0.294, 4.68, 17.624], [0.527, 7.847, 24.687], [1.81, 4.275, 19.922], [2.27, 5.361, 22.93], [9.269, 9.145, 24.321], [3.515, 5.519, 13.339], [5.561, 0.938, 19.034], [0.52, 10.288, 24.746], [5.668, 7.814, 20.539], [2.939, 7.45, 13.966], [0.932, 3.386, 15.146], [2.267, 0.113, 22.927], [0.518, 1.229, 23.22], [2.268, 3.892, 24.323], [6.52, 8.132, 18.67], [5.771, 7.891, 22.731], [9.008, 10.112, 19.343], [6.702, 1.333, 14.38], [9.865, 5.552, 14.755], [9.635, 7.6, 14.37], [9.418, 9.856, 14.279], [8.895, 3.049, 14.518], [1.11, 8.187, 13.629], [3.876, 4.81, 15.688], [5.023, 6.918, 14.991], [5.677, 5.905, 19.708], [0.081, 4.252, 12.669], [9.421, 7.218, 19.063], [3.751, 0.059, 17.964], [1.111, 2.827, 17.306], [7.167, 9.272, 20.683], [10.035, 2.233, 18.614], [7.644, 6.767, 21.049], [6.742, 5.465, 13.505], [3.579, 7.909, 12.141], [5.669, 6.583, 10.917], [10.403, 9.263, 17.938], [2.168, 6.753, 19.021], [6.663, 3.316, 13.781], [8.401, 0.701, 15.553], [1.532, 10.399, 14.87], [7.405, 5.859, 17.456], [3.193, 9.261, 14.854], [2.669, 1.207, 16.207]]}, "structure_after_r2SCAN": {"cell_angstrom": [10.5, 10.5, 30.0], "elements": "O O O O O O Si O O O O Si O Si O O O O O O Si Si O O O Si O O Si Si O O Si O O O Si Si O O O Si O Si O Si O O O O O Si Si Si O O Si Si O Si O Si O Si O O O Si O O O Si O O O Hf O O O Hf Hf Hf O O O Hf Hf O O O O O O O O O O O Hf O O Hf O Hf O Hf O O Hf Hf O O Hf O O Hf Hf Hf O O O O O Hf Hf Hf O O O O O O Hf O O O Hf Hf O O Hf Hf O O O O O Pa O O O Pa O O O O Pa Pa O O O O O O Pa O Pa Pa Pa O O O", "tags": "1000110101101101010001000110101111010011010010111001100011011011001000101211222212112122121222211111122121122121211221122221211112122112111222121111111111111111111111111111", "positions_angstrom": [[3.117, 4.2, 17.551], [0.661, 9.747, 8.223], [6.392, 0.08, 5.958], [7.056, 6.276, 7.848], [9.445, 0.858, 11.64], [6.445, 4.428, 9.572], [3.548, 4.322, 8.47], [1.2, 1.038, 13.021], [1.014, 5.761, 5.6], [2.012, 7.961, 9.384], [8.883, 7.168, 12.47], [2.032, 4.522, 5.899], [7.638, 1.42, 17.32], [6.735, 9.517, 9.958], [0.21, 8.219, 6.105], [8.669, 2.204, 9.526], [8.786, 9.761, 6.948], [3.862, 5.325, 9.673], [6.623, 9.384, 8.372], [3.448, 2.837, 9.117], [7.683, 5.137, 8.779], [6.408, 7.048, 13.96], [4.848, 4.446, 7.501], [6.923, 8.059, 6.023], [3.56, 4.6, 5.247], [0.798, 6.786, 9.469], [5.071, 4.185, 11.721], [0.083, 6.417, 8.011], [1.805, 9.639, 9.36], [8.781, 2.547, 7.972], [5.27, 9.19, 10.548], [4.245, 3.31, 13.907], [3.751, 4.245, 12.69], [5.897, 4.218, 15.636], [0.452, 0.403, 5.845], [0.716, 2.515, 10.738], [10.4, 6.648, 6.401], [6.131, 1.59, 6.525], [8.465, 5.856, 10.03], [7.815, 8.442, 10.451], [1.228, 3.154, 5.45], [1.001, 4.02, 11.314], [7.602, 1.926, 7.085], [0.953, 1.858, 6.411], [1.002, 5.31, 10.264], [5.069, 4.354, 5.894], [10.268, 7.636, 10.361], [0.051, 0.811, 16.447], [7.517, 2.67, 11.923], [2.431, 1.623, 7.02], [10.278, 2.245, 7.465], [0.554, 1.063, 11.515], [8.172, 1.579, 10.93], [3.51, 1.493, 8.213], [5.62, 2.829, 5.574], [5.017, 1.381, 7.679], [5.046, 7.991, 11.578], [8.787, 7.235, 10.849], [8.871, 6.285, 5.915], [5.299, 5.156, 10.436], [1.201, 10.307, 10.712], [7.275, 6.494, 6.256], [2.504, 3.824, 11.836], [10.199, 4.064, 14.237], [2.263, 4.556, 7.511], [8.531, 4.134, 7.84], [7.081, 0.473, 10.516], [10.399, 9.663, 6.778], [6.222, 5.468, 5.501], [3.064, 0.186, 9.022], [2.553, 6.414, 15.554], [7.186, 9.444, 6.837], [7.621, 1.681, 21.096], [4.044, 10.539, 24.757], [8.233, 9.497, 16.95], [9.028, 8.596, 20.726], [9.28, 2.892, 22.756], [7.54, 8.099, 24.712], [7.546, 10.541, 24.76], [5.792, 4.14, 24.34], [5.781, 2.501, 20.531], [7.543, 1.481, 23.235], [-0.035, 7.972, 16.378], [4.68, 6.331, 17.432], [4.042, 2.846, 24.707], [6.287, 7.503, 16.881], [4.046, 6.726, 23.234], [9.293, 0.362, 22.946], [6.063, 8.164, 12.857], [4.041, 5.289, 24.765], [5.35, 9.723, 17.136], [2.286, 2.886, 22.754], [0.547, 5.286, 24.77], [9.288, 8.14, 22.754], [5.795, 0.363, 22.942], [7.181, 3.734, 19.679], [0.524, 1.955, 21.132], [7.492, 7.624, 15.043], [9.234, 2.792, 20.466], [0.764, 9.308, 19.964], [4.262, 3.81, 20.149], [5.796, 9.391, 24.332], [5.789, 2.889, 22.752], [3.791, 5.506, 19.146], [7.542, 5.29, 24.769], [7.632, 5.653, 19.369], [2.045, 9.61, 17.248], [0.537, 2.844, 24.71], [9.29, 4.14, 24.344], [2.418, 2.673, 20.648], [5.795, 5.61, 22.95], [2.382, 1.648, 18.87], [7.543, 6.729, 23.24], [3.898, 6.901, 21.119], [9.424, 4.792, 20.198], [2.297, 9.388, 24.332], [0.547, 6.723, 23.237], [7.139, 10.308, 18.585], [3.977, 9.182, 19.806], [2.302, 8.135, 22.748], [7.536, 2.847, 24.712], [4.05, 8.097, 24.705], [9.295, 5.614, 22.957], [2.305, 8.194, 20.626], [4.043, 1.477, 23.232], [0.45, 5.846, 19.374], [0.607, 6.972, 21.161], [4.017, 1.532, 21.189], [0.317, 4.876, 17.615], [0.552, 8.094, 24.704], [1.805, 4.422, 19.88], [2.295, 5.608, 22.947], [9.294, 9.392, 24.337], [3.547, 5.678, 13.379], [5.558, 1.101, 19.046], [0.545, 10.535, 24.763], [5.694, 8.004, 20.552], [3.067, 7.681, 14.02], [0.874, 3.398, 15.169], [2.291, 0.36, 22.944], [0.542, 1.476, 23.237], [2.293, 4.139, 24.34], [6.556, 8.291, 18.715], [5.796, 8.138, 22.748], [9.064, 10.205, 19.316], [6.734, 1.475, 14.48], [9.936, 5.61, 14.674], [9.7, 7.672, 14.392], [9.492, 9.891, 14.42], [8.853, 3.134, 14.5], [1.209, 8.422, 13.918], [3.989, 5.013, 15.707], [5.101, 7.079, 14.996], [5.703, 6.08, 19.748], [0.052, 4.193, 12.63], [9.481, 7.432, 19.083], [3.756, 0.187, 17.985], [1.118, 3.021, 17.36], [7.181, 9.483, 20.711], [10.095, 2.493, 18.678], [7.67, 6.99, 21.058], [6.75, 5.568, 13.445], [3.55, 7.992, 12.111], [5.636, 6.641, 10.89], [10.443, 9.305, 17.906], [2.218, 6.917, 19.039], [6.654, 3.414, 13.748], [8.418, 0.818, 15.595], [1.654, 10.628, 14.915], [7.488, 6.107, 17.474], [3.358, 9.576, 14.709], [2.749, 1.419, 16.238]]}, "run_times": ["melt and quench of 2 cells with the learned potential PET-MAD, 64 runs (172 atoms): 2,159 to 5,336 s each on 4 vCPUs (AMD EPYC, Intel Xeon).", "r²SCAN relaxation, 128 runs (172 atoms): 265 to 5,356 s each on 16 vCPUs (AMD EPYC, Intel Xeon).", "HSE06 single point, 4 runs (172 atoms): 489 to 1,378 s each on 16 vCPUs (AMD EPYC, Intel Xeon)."]}